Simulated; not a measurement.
{"formula": "Sc6Zr2N", "space_group": "C2/c", "property": "surface energy and work function", "of": {"face": "(1 0 0)", "termination": "Sc3Zr, with N at 1.28 Å beneath it as cut"}, "method": {"name": "r²SCAN on a slab", "program": "dft", "known_error": "In our r²SCAN tests on four faces of Fe and Ni, work functions were 0.25 to 1.0 eV too low, and Fe's mean surface energy matched measurement; other magnets' are untested."}, "notes": ["Those differ slightly, which adds to the error of any difference between the runs, and can by itself fail a check.", "The slab was started in the crystal's magnetic order, and no other was tried at the face.", "The surface stress is rough: in our test on one face of a metal, it went from 0.8 to 1.9 N/m with the mesh and the thickness.", "The cut breaks 16.3 Sc–Sc (3.26 to 3.35 Å) and 16.3 Sc–Zr (3.31 to 3.39 Å) bonds per nm², for the two new faces together.", "The slab is bare and stoichiometric. A learned potential (PET-OMat) chose its cut and starting positions, from which r²SCAN relaxed it. A reconstruction may have been missed, and no other thickness was tried."], "caution": "Some of these results are doubtful; see the notes after them.", "structure": {"cell": {"a": 10.59, "b": 13.052, "c": 5.646, "beta": 90.36}, "sites": [["Sc", "8f", 0.1194, 0.0566, 0.4278], ["Sc", "8f", 0.1241, 0.1835, 0.9138], ["Sc", "8f", 0.1222, 0.3156, 0.4111], ["Zr", "8f", 0.1177, 0.4386, 0.9101], ["N", "4e", 0, 0.9372, 0.25]], "relaxed_in": "r²SCAN", "starting_structure": "a calculated one from the Alexandria database", "slab": {"atoms": 36, "thickness_A": 10.6, "surface_cell": {"a": 5.65, "b": 13.05, "gamma": 90.0}}}, "values": {"surface_energy_J_per_m2": 1.37, "work_function_eV": 3.96, "tensile_surface_stress_averaged_over_directions_N_per_m": 0.3, "outer_atoms_move_out_from_slab_middle_A": {"Zr": -0.12, "Sc": -0.02}}, "ground_state": {"method": "r²SCAN", "program": "dft", "energy_above_hull_meV_per_atom": 57, "magnetic_order": "ferromagnetic"}, "notes_on_the_results": {"notes": ["The final run, on a finer mesh than the relaxation's, leaves forces of up to 0.19 eV/Å, so the moves are rough.", "The remaining notes are on the crystal's structure and ground state.", "DFT often gives a metal weak moments that the real one lacks, so this one's may not be real."]}, "run_times": {"this_property": ["The learned potential PET-OMat, first guess at the structure, which DFT may not use (18 atoms): 9 s on 4 vCPUs (Intel Xeon).", "The learned potential PET-OMat, screening and relaxations of candidate slabs, 4 runs: from 54 s (at most 96 atoms, 1 face) to 9.7 min (at most 96 atoms, 16 faces) on 16 vCPUs (AMD EPYC), summing to 14 min.", "r²SCAN relaxation in a fixed cell (36 atoms, 28 k-points, spin-polarised, cell with vacuum, 6 steps): 3.2 min on 16 vCPUs (AMD EPYC).", "r²SCAN single point (36 atoms, 60 k-points, spin-polarised, cell with vacuum): 2.4 min on 16 vCPUs (AMD EPYC).", "r²SCAN single point (18 atoms, 600 k-points, spin-polarised): 10 s on one H100 GPU.", "r²SCAN relaxation in a fixed cell, 2 runs (36 atoms, spin-polarised, cell with vacuum): 2.2 min (21 k-points, 5 steps) and 15 min (35 k-points, 6 steps) on 16 vCPUs (AMD EPYC).", "r²SCAN single point, 6 runs (spin-polarised): from 2.8 min (36 atoms, 50 k-points, cell with vacuum) to 20 min (72 atoms, 35 k-points, cell with vacuum) on 16 vCPUs (AMD EPYC), summing to 44 min.", "r²SCAN relaxation in a fixed cell (72 atoms, 20 k-points, spin-polarised, cell with vacuum, 7 steps): 6.5 h on 16 vCPUs (AMD EPYC).", "Together these used 125 vCPU-hours and 10 s of an H100.", "These runs were for 4 cuts of its faces together."]}}